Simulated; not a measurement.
{"formula": "Cs4CdBi2", "space_group": "R-3m", "property": "electric field gradients and quadrupole couplings", "method": {"name": "r²SCAN+rVV10", "program": "dft", "known_error": "In our tests on 74 crystals, 83 quadrupole couplings of various elements lay typically 10% from the measured ones, and within 25% four times in five, though small ones can be far off."}, "notes": ["The gradients are for atoms at rest. Vzz is the tensor's principal value of largest size. A coupling is the size of eQVzz/h, for the isotope's tabulated quadrupole moment Q (Stone, IAEA, INDC(NDS)-0833, 2021, and for Bi arXiv:2503.19488). A site's number counts its element's sites in the structure's order. The gradients are calculated with harder PAW data than usual, which can change the gradients at elements other than Bi by about a tenth.", "Spin–orbit coupling is left out, which can move the gradients at and beside Bi. In our tests it moved some heavy elements' by next to nothing, and Bi's in Bi₂Se₃ by over half.", "The remaining notes are on the crystal's structure and ground state.", "Without spin–orbit coupling, the gap in r²SCAN+rVV10 of a compound of Pb, Bi or Po can be far wider than the real one, as it is in PbTe and Bi₂Te₃.", "With spin–orbit coupling a gap in r²SCAN+rVV10 is usually too narrow, so it needn't be nearer the real one than the gap without."], "structure": {"cell": {"a": 6.586, "c": 31.517}, "sites": [["Cs", "6c", 0, 0, 0.2078], ["Cs", "6c", 0, 0, 0.3763], ["Cd", "3a", 0, 0, 0], ["Bi", "6c", 0, 0, 0.0865]], "relaxed_in": "r²SCAN+rVV10", "starting_structure": "a calculated one from the Open Quantum Materials Database"}, "values": {"sites": {"Cs1": {"Vzz_1e21_V_per_m2": 1.95, "asymmetry": 0.0, "isotope": "133Cs", "quadrupole_coupling_size_MHz": 0.161, "highest_NQR_line_MHz": 0.035}, "Cs2": {"Vzz_1e21_V_per_m2": 8.75, "asymmetry": 0.0, "isotope": "133Cs", "quadrupole_coupling_size_MHz": 0.726, "highest_NQR_line_MHz": 0.156}, "Cd": {"Vzz_1e21_V_per_m2": -26.7, "asymmetry": 0.0}, "Bi": {"Vzz_1e21_V_per_m2": 40.7, "asymmetry": 0.0, "Vzz_axis": "along c (towards a neighbouring Cd)", "isotope": "209Bi", "quadrupole_coupling_size_MHz": 415, "highest_NQR_line_MHz": 69.2}}}, "ground_state": {"method": "r²SCAN+rVV10", "program": "dft", "energy_above_hull_meV_per_atom": 0, "magnetic_order": "none"}, "notes_on_the_results": {"notes": ["By Löwdin's projections, Bi's p orbital along the axis of Vzz holds 1.24 electrons, and the two across it 1.42 each on average. These counts move charge from anions to cations, so they compare only between sites with like neighbours, and to about 0.03 electron. In our tests an imbalance of under 0.2 electron followed the gradient poorly."]}, "run_times": {"this_property": ["r²SCAN+rVV10 single point with electric field gradients (7 atoms, 108 k-points, 800 eV cutoff): 56 s on 4 vCPUs (Intel Xeon).", "r²SCAN+rVV10 single point (7 atoms, 108 k-points): 25 s on 4 vCPUs (Intel Xeon).", "Together these used 5.4 vCPU-minutes."]}}